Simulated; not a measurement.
{"formula": "CrB3", "space_group": "R-3m", "property": "Bader charges", "method": {"name": "r²SCAN, with Bader's analysis of the density", "program": "our DFT code", "known_error": "In our tests on over 100 crystals, our DFT code's and VASP's mean charges of an element differed by 0.01 e in the median, and by about 0.3 e at most, in perchlorates, where our DFT code's match a calculation with all the electrons."}, "notes": ["A Bader charge is not an oxidation state: in a salt it's usually smaller, and in an alloy it also counts how the atoms share the space.", "Our own script averages the atoms' charges, and gives any maximum of the density on a bond between two like atoms of a non-metal or metalloid to those atoms.", "The remaining notes are on the crystal's structure and ground state.", "r²SCAN puts the magnetic metals Cr, Fe and Co too low in energy beside many of their compounds, so one that has been made can seem unstable, most of all where that element is among its competing phases.", "In an intermetallic compound, boride, carbide or silicide of a transition metal, the gap in r²SCAN can be too wide as well as too narrow.", "r²SCAN can choose the wrong magnetic order, or give one to a crystal that really has none."], "values": {"mean_charges_e": {"Cr": 1.15, "B": -0.38}, "mean_basin_volumes_Å3": {"Cr": 8.1, "B": 8.2}}, "structure": {"cell": {"a": 5.106, "c": 8.689}, "sites": [["Cr", "6c", 0, 0, 0.1655], ["B", "18f", 0.3325, 0, 0]], "relaxed_in": "r²SCAN", "starting_structure": "a guess, made by putting other elements into another crystal's structure, and relaxing or resizing it with learned potentials"}, "ground_state": {"method": "r²SCAN", "program": "our DFT code", "energy_above_hull_meV_per_atom": 71, "magnetic_order": "antiferromagnetic"}, "run_times": {"this_property": ["Our DFT code, r²SCAN single point with Bader charges (8 atoms, 9×9×9 k-mesh, spin-polarised): 41 s on 4 vCPUs (AMD EPYC)."]}}